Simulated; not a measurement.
{"formula": "HgFe(SCN)4", "space_group": "I-4", "property": "lattice thermal conductivity", "of": {"temperature_K": 600}, "method": {"name": "the phonons' Boltzmann equation with three-phonon, four-phonon and isotope scattering but none by spins, and wave-like tunnelling between branches, on forces from r²SCAN", "program": "The DFT code, phono3py 4.13 and FourPhonon 1.3, with our own scripts for the force constants", "known_error": "In our tests near 300 K, some in PBEsol, crystals that were too anharmonic for this method or had imaginary modes came out at 0.3 to 4 times the measured value."}, "notes": ["The crystal is taken as perfectly ordered, and any mixing of its elements on one kind of site, as in a solid solution, would usually lower the conductivity, and greatly if their masses differ widely.", "Wavevectors q are in the reciprocal axes of the conventional cell.", "The values leave out spin–orbit coupling.", "The remaining notes are on the crystal's structure and ground state.", "r²SCAN can choose the wrong magnetic order, or give one to a crystal that really has none."], "caution": "Some of these results are doubtful; see the notes after them.", "structure": {"cell": {"a": 11.229, "c": 4.492}, "sites": [["Hg", "2a", 0, 0, 0], ["Fe", "2c", 0, 0.5, 0.25], ["C", "8g", 0.0747, 0.2751, 0.8852], ["N", "8g", 0.045, 0.3603, 0.015], ["S", "8g", 0.119, 0.1582, 0.6993]], "relaxed_in": "r²SCAN", "starting_structure": "a calculated one from the Materials Project"}, "values": {"conductivity_W_per_m_K": null}, "ground_state": {"method": "r²SCAN", "program": "dft", "energy_above_hull_meV_per_atom": 298, "magnetic_order": "ferromagnetic", "kind_of_order_is_decided_in_this_method": false}, "notes_on_the_results": {"notes": ["The conductivity isn't settled, since at 600 K the calculated widths of its phonons are on average 64.2% of their frequencies, counting none as over 100%, and we trust this perturbation theory only up to 8%. Without four-phonon scattering, whose calculated rates are unsure once they are so high, the mean width would be 9.9%. The fitted force constants give no imaginary phonon.", "The solution itself came to 1.68 W/(m K), as a mean over directions. That and the figures below may be far off, and count as no values. In our tests, crystals that were too anharmonic mostly came out at 0.4 to 0.9 times their measured conductivities, but CuI at 4 times. The force constants were fitted to the forces in 50 randomly displaced supercells, with Born charges found by perturbation theory with PBEsol+U, on the crystal as relaxed in that, with a U of 3.5 eV on Fe.", "By direction, the solution came to 1.87 W/(m K) in the plane of a and b, and 1.30 along c.", "The forces are those of the ferromagnetic state that was calculated, at 0 K. Its spins then have less symmetry than the crystal, so the fit averages the force constants over their domains, and misses the harmonic forces by 1.9%. Heat that the spins carry is left out, and so is their scattering of phonons. That scattering would lower the lattice's part, above all where the spins are disordered. In our test at 300 K, MnF₂, MnO and MnTe, and NiO and Fe₂O₃ with a U, came out at 0.7 to 1.4 times their measured conductivities, but Cr₂O₃ at 3.4 times.", "The heat capacity is 1.78 MJ/(m³ K). In displacements as large as classical thermal motion's, the cubic forces are 26% of the harmonic ones. The strongest bonds set that figure, which says little of a loosely held atom. Over all the modes, most of which carry little heat, the phonons' widths are on average 64.2% of their frequencies, and would be 9.9% without four-phonon scattering. Four-phonon collisions make 77% of the scattering of those that carry the heat.", "Half of the heat is carried by phonons below 21 cm⁻¹, and nine tenths below 56, in a spectrum that reaches 2168 and whose widest gap runs from 833 to 2130. Half is carried by free paths of over 1.0 nm, in modes that hold 0.53% of the heat capacity. Half is carried by phonons that are faster than 1.3 km/s, and half by those that live longer than 0.68 ps. These medians follow whichever modes still carry the heat, so more scattering can raise them.", "By frequency, in steps of 20 cm⁻¹ from zero, the shares of the heat are 46, 34, 11, 2, 0, 1, 1 and 0%, with 5% above 160. By branch, counted from the lowest at each wavevector, the first 6 carry 23, 22, 29, 10, 5 and 3%, and the other 36 together 8%.", "These are the 8 modes with the largest shares of the heat on this mesh of 550 wavevectors, each with its number of equivalent wavevectors, its frequency, speed and lifetime, and their joint share: branch 1 at q = (1/5, 0, 0), ×4, 3 cm⁻¹, 1.8 km/s, 6.2 ps, 9.3%; branch 3 at q = (1/5, 0, 0), ×4, 18 cm⁻¹, 2.8 km/s, 2.5 ps, 9.2%; branch 3 at q = (1/5, 1/5, 0), ×4, 21 cm⁻¹, 2.5 km/s, 2.1 ps, 5.8%; branch 2 at q = (1/5, 0, 1/11), ×8, 11 cm⁻¹, 1.6 km/s, 2.1 ps, 4.8%; branch 1 at q = (1/5, 0, 1/11), ×8, 7 cm⁻¹, 1.4 km/s, 1.4 ps, 2.4%; branch 2 at q = (1/5, 1/5, 1/11), ×8, 17 cm⁻¹, 1.6 km/s, 1.1 ps, 2.2%; branch 2 at q = (1/5, 0, 0), ×4, 8 cm⁻¹, 1.1 km/s, 3.4 ps, 2.1%; branch 3 at q = (1/5, 0, 1/11), ×8, 21 cm⁻¹, 1.9 km/s, 0.55 ps, 1.8%. The modes nearest Γ also stand for the longer waves that the mesh misses, so their shares, and those of the lowest frequencies, depend on the mesh. The four-phonon rates are sampled at random, so the lifetime and share of a mode that is scattered mostly that way can be far off.", "It would be 12% higher without four-phonon scattering, the same with one isotope of each element, and the same by relaxation times. Tunnelling between modes gives 98% of it, or 1.6 W/(m K), which is left out of the shares of the heat above. In grains of 100 nm, whose walls scatter every phonon, it is 1.68 W/(m K), or 100% as much. That includes 1.6 W/(m K) of tunnelling, which was calculated again with the walls' scattering added to the modes' widths. Of the heat in those grains, tunnelling aside, half is carried below 21 cm⁻¹ and nine tenths below 57, and the lowest three branches carry 73%. With tunnelling, the conductivity within such a grain is 1.87 W/(m K) along a, 1.87 along b and 1.30 along c. Tunnelling isn't calculated again for the mean values without four-phonon scattering and with one isotope of each element, but is held at 1.6 W/(m K).", "By the fitted force constants, the lowest optical mode at Γ is 28 cm⁻¹, moving the atoms mostly along c, with 50% of its kinetic energy on Hg, 16% on Fe, 14% on S and 12% on N; and the lowest mode of the waves that double the cell, at q = (1/2, 1/2, 0), is 17 cm⁻¹, moving the atoms mostly along c, with 81% of its kinetic energy on Hg and 14% on S. Under 40 cm⁻¹ the fit can be off by tens of cm⁻¹, and can hide a weak instability. A mode can be low because its atoms are heavy, so these shares needn't show which atom is held most loosely.", "At 600 K its phonons are strongly damped. Heat then also shifts their frequencies, which is left out, and can change the value by a third or more. The widths and the four-phonon share may be too high, and the conductivity too low, since the crystal has stiff bonds, with phonons up to 2168 cm⁻¹, and where such bonds swing, as in a molecular ion, this method can overstate four-phonon scattering.", "A separate calculation of its harmonic spectrum, by frozen waves, found no imaginary mode at its own wavevectors.", "The remaining notes are on the crystal's structure and ground state.", "The magnetic order is undecided, since the lowest states are too close to rank with confidence.", "The gap depends on the order: in r²SCAN and on the same k-points, another state, with opposed spins and no net moment, has a gap that is 0.06 eV wider.", "A distortion to a lower symmetry strains the crystal by up to 0.2% and shifts atoms by up to 0.06 Å, which is averaged out in the structure that is given.", "Without a U, the gap in r²SCAN of a compound with moments on an open d shell can be several times too narrow."]}, "run_times": {"this_property": ["Drawing of randomly displaced supercells: 2 s on 4 vCPUs (Intel Xeon).", "r²SCAN single point, 54 runs (spin-polarised): from 2.1 min (84 atoms, 18 k-points) to 19 min (140 atoms, 24 k-points) on 16 vCPUs, summing to 5.9 h.", "PBEsol+U single point, 4 runs (spin-polarised): from 16 s (28 atoms, 18 k-points) to 70 s (28 atoms, 75 k-points) on 16 vCPUs (Intel Xeon), summing to 2.3 min.", "PBEsol+U search for the lowest filling of the orbitals (28 atoms, 6 k-points, spin-polarised, light settings): 4.9 min on 4 vCPUs (Intel Xeon).", "PBEsol+U relaxation (28 atoms, 18 k-points, spin-polarised, 9 steps): 94 s on 16 vCPUs (Intel Xeon).", "PBEsol+U single point with band energies, 3 runs (14 atoms, 162 k-points, spin-polarised): from 45 s (bands at 156 k-points) to 59 s (bands at 83 k-points) on 16 vCPUs (Intel Xeon), summing to 2.6 min.", "PBEsol+U DFPT permittivity and Born charges with their ground state (14 atoms, 72 k-points, further k-points of its own for the field's response, spin-polarised): 4.2 min on 16 vCPUs (Intel Xeon).", "phono3py and FourPhonon, phonon Boltzmann transport with three-phonon scattering and randomly sampled four-phonon processes, after a fit of force constants to given forces (14 atoms, 550 three-phonon q-points): 5.1 min on 16 vCPUs (AMD EPYC).", "Together these used 99 vCPU-hours."]}}